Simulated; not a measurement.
{"formula": "Sb2Se3", "space_group": "Pnma", "property": "phonon-limited carrier mobility", "of": {"carriers": "electrons"}, "method": {"name": "Iterated Boltzmann equation with all phonons and electron–phonon matrix elements in PBEsol at the structure given, dipoles and quadrupoles included, on bands that our own script fitted to HSE06's, with spin–orbit coupling in the bands but not in the permittivities", "program": "ABINIT 10.8.3, and our DFT code for HSE06's bands", "known_error": "It leaves out defects, dopants, polarons and two-phonon scattering, and our tests, in which ten mobilities came out 0.7 to 3.2 times those measured, had no crystal of separate atoms, molecules or chains."}, "notes": ["The conductivity mass is the harmonic mean over three axes.", "Values without an axis are means over directions.", "The remaining notes are on the crystal's structure and ground state.", "Without spin–orbit coupling, a narrow gap in r²SCAN+rVV10 of a compound of Sb, Te, Hg or Tl can be too wide as well as too narrow."], "caution": "Some of these results are doubtful; see the notes after them.", "structure": {"cell": {"a": 12.011, "b": 3.989, "c": 11.603}, "sites": [["Sb", "4c", 0.0302, 0.25, 0.1709], ["Sb", "4c", 0.3552, 0.25, 0.9615], ["Se", "4c", 0.0531, 0.25, 0.6287], ["Se", "4c", 0.2104, 0.25, 0.306], ["Se", "4c", 0.3721, 0.25, 0.5542]], "relaxed_in": "r²SCAN+rVV10", "starting_structure": "a measured one from the Crystallography Open Database"}, "values": {"drift_mobility_300K_cm2_per_V_s": 63, "drift_mobility_by_axis_300K_cm2_per_V_s": {"a": 16, "b": 130, "c": 44}, "weighted_mobility_300K_cm2_per_V_s": 53, "diffusion_coefficient_300K_cm2_per_s": 1.6, "momentum_relaxation_time_300K_fs": 13, "acoustic_branches_share_of_resistance_to_nearest_5_percent": null, "conductivity_mass_300K_in_electron_masses": 0.37, "conductivity_mass_by_axis_300K_in_electron_masses": {"a": 2.4, "b": 0.16, "c": 0.67}, "density_of_states_mass_of_all_valleys_300K_in_electron_masses": 0.89, "effective_density_of_states_300K_1e19_per_cm3": 2.1, "modelled_seebeck_coefficient_at_1e18_per_cm3_300K_microvolt_per_K": -450, "modelled_highest_power_factor_300K_microwatt_per_cm_K2": 7.9, "electronic_permittivity": 15.0, "static_permittivity": 71.7, "highest_phonon_energy_meV": 28}, "ground_state": {"method": "r²SCAN+rVV10", "program": "our DFT code", "energy_above_hull_meV_per_atom": 0, "magnetic_order": "none"}, "notes_on_the_results": {"notes": ["Along at least one direction, the mobility isn't converged.", "The electrons lie in two valleys near k = (0, 0, 0.29) in the cell's reciprocal vectors. The band's next minimum is 0.24 eV further from the gap, in four valleys near k = (0.38, 0.29, 0) in the cell's reciprocal vectors. The valleys' places and number are PBEsol's. The band nearest the gap holds 91% of the electrons, and the next bands hold the rest.", "The acoustic phonons (the three lowest branches) cause about 5% of the resistance, as found by a run with them alone, though its mesh may be too coarse for that to hold.", "The permittivities are PBEsol's, with its gap widened by 0.58 eV, as much as HSE06 widens it between PBEsol's edges. With so large a part from the lattice, this calculation tends to overstate the static permittivity, sometimes twofold or more. 1/ε∞ − 1/ε₀, together with the polar phonons' energy, sets how strongly those of long wavelength scatter. The polar phonons that scatter most may lie below the highest. At shorter wavelengths the scattering keeps more of PBEsol's own screening.", "The Seebeck coefficient and the power factor are from a model with these carriers alone, in which the conductivity is a power of the energy, fitted to the Boltzmann equation's solution. The power factor is the highest within the doping that the model covers, at about 4 × 10¹⁹ per cm³. The model leaves out scattering by dopants, screening by their carriers, and phonon drag. In our tests on 19 samples of seven crystals, within the doping that it covers, the model gave 0.3 to 1.4 times the measured Seebeck coefficients, and typically 0.8 times. It gave 1.2 to 6 times four measured power factors.", "With PBEsol's own bands (conductivity mass 0.38 mₑ) and electronic permittivity (18.3), the mobility would be about the same. With a third as many wavevectors for the carriers, the mobility is 12% higher, so a finer mesh would probably lower it further. That is for the mean. The coarser mesh gives 19 along a, 130 along b and 58 along c, so the mobility isn't converged in at least one direction. That coarser mesh, or one like it, gave the acoustic phonons' share and the values on PBEsol's own bands, which may be far off, so the share isn't among the values.", "The carriers' mesh leaves some of these values rough, and a second run, on a finer one, gave no result that could be used."]}, "run_times": {"this_property": ["ABINIT, PBEsol search for band valleys with its ground state (20 atoms, bands with spin–orbit coupling): 88 min on 32 vCPUs (Intel Xeon).", "ABINIT, PBEsol DFPT electron–phonon coupling with its ground state and iterative Boltzmann mobilities (20 atoms, 16-point q-mesh, k-meshes up to 10×80×12 near the band edge, bands with spin–orbit coupling): 9.8 h on 60 vCPUs (AMD EPYC).", "ABINIT, PBEsol DFPT electron–phonon coupling with its ground state and iterative Boltzmann mobilities, unfinished (20 atoms, 16-point q-mesh, bands with spin–orbit coupling): 18 h on 60 vCPUs (Intel Xeon)."]}}